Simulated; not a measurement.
{"formula": "YNi12", "space_group": "I4/mmm", "property": "plasma frequency and Fermi velocity", "method": {"name": "r²SCAN", "program": "The DFT code and BoltzTraP2 26.3.1", "known_error": "In our tests on 28 metals, its plasma frequencies missed the measured ones by 13% in the median and were mostly too high, most of all in the magnets Fe and FeSn, at 1.7 and 2.6 times the measured."}, "notes": ["BoltzTraP2 interpolated the bands from 2376 irreducible k-points. The sums over the Fermi surface are at 300 K, without spin–orbit coupling. The plasma frequency is Drude's, unscreened. All electrons are taken to have one mean free path λ, which isn't calculated. Correlations that make electrons heavier are left out.", "These are the figures of the magnetic order that is given, and can change much with that order.", "The remaining notes are on the crystal's structure and ground state.", "r²SCAN can give a metal moments that are too large, or that the real one lacks, and can choose the wrong order."], "values": {"plasma_frequency_eV": 3.89, "rms_fermi_velocity_1e5_m_per_s": 2.09, "resistivity_times_mean_free_path_1e-16_ohm_m2": 10.5, "lowest_plasma_frequency_eV": 3.73, "highest_plasma_frequency_eV": 4.19, "resistivity_times_mean_free_path_along_best_axis_1e-16_ohm_m2": 9.19, "resistivity_times_mean_free_path_along_worst_axis_1e-16_ohm_m2": 11.3, "spin_polarisation_of_current_percent": 58}, "structure": {"cell": {"a": 8.14, "c": 4.644}, "sites": [["Y", "2a", 0, 0, 0], ["Ni", "8f", 0.25, 0.25, 0.25], ["Ni", "8i", 0.3559, 0, 0], ["Ni", "8j", 0.275, 0.5, 0]], "relaxed_in": "r²SCAN", "starting_structure": "a calculated one, made by putting other elements into a structure from the Materials Project or the Crystallography Open Database and relaxing it with the learned potential PET-OMat"}, "ground_state": {"method": "r²SCAN", "program": "dft", "energy_above_hull_meV_per_atom": 46, "magnetic_order": "ferromagnetic"}, "notes_on_the_results": {"notes": ["The plasma frequency is 3.73 eV in the ab plane and 4.19 along c, with a root mean square of 3.89.", "The resistivity times λ is 11.3 × 10⁻¹⁶ Ω m² in the ab plane and 9.19 along c, with a harmonic mean of 10.5.", "The mean plasma frequency is 3.45 eV for the majority spin and 1.79 eV for the minority spin, which add in squares. In these sums the two spins have 0.17 and 1.40 states per eV and atom, with root-mean-square velocities of 5.70 and 1.02 × 10⁵ m/s. With one relaxation time, the current's spin polarisation is 58%, in favour of the majority spin."]}, "run_times": {"this_property": ["r²SCAN single point with band energies, 19 runs (13 atoms, 648 k-points, spin-polarised): from 18 s (bands at 134 k-points) to 94 s (bands at 320 k-points) on 16 vCPUs, summing to 15 min.", "BoltzTraP2, band interpolation and Boltzmann transport, 5 runs (13 atoms, 24 bands): from 10 s (60 irreducible k-points) to 56 s (2,376 irreducible k-points) on 4 vCPUs (AMD EPYC), summing to 1.8 min.", "Together these used 4.1 vCPU-hours."]}}